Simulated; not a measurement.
{"formula": "NaHf2VF11", "space_group": "C2/m", "property": "lattice thermal conductivity", "of": {"temperature_K": 300}, "method": {"name": "harmonic phonons by finite displacements in r²SCAN+U", "program": "Our DFT code for the forces and phonopy 4.13 for the interpolation, with our own scripts for the force constants and sums", "known_error": "In our tests of r²SCAN, 11 of 136 crystals with a measured structure had an imaginary mode, and in 7 crystals whose lowest mode was at 20i to 73i cm⁻¹, VASP's lay within 9 cm⁻¹ of it."}, "notes": ["Wavevectors q are in the reciprocal axes of the conventional cell.", "The values leave out spin–orbit coupling.", "The remaining notes are on the crystal's structure and ground state.", "In our tests on five chlorides and bromides, the gap in r²SCAN with a U was up to 1.5 eV too narrow. We have tested no fluoride, whose gap may be several eV too narrow.", "r²SCAN+U can choose the wrong magnetic order, or give one to a crystal that really has none."], "values": {"conductivity_W_per_m_K": null}, "structure": {"cell": {"a": 9.158, "b": 6.755, "c": 7.754, "beta": 116.2}, "sites": [["Na", "2a", 0, 0, 0], ["Hf", "4i", 0.4967, 0, 0.7664], ["V", "2c", 0, 0, 0.5], ["F", "2d", 0, 0.5, 0.5], ["F", "4g", 0, 0.3303, 0], ["F", "4i", 0.2523, 0, 0.649], ["F", "4i", 0.2661, 0, 0.1072], ["F", "8j", 0.0127, 0.2078, 0.3072]], "relaxed_in": "r²SCAN+U (U = 1 eV on V)", "starting_structure": "a measured one from the Crystallography Open Database"}, "ground_state": {"method": "r²SCAN+U", "program": "our DFT code", "energy_above_hull_meV_per_atom": 0, "magnetic_order": "antiferromagnetic"}, "notes_on_the_results": {"notes": ["No conductivity was calculated, since the Boltzmann equation needs every phonon to be real.", "There are imaginary modes at 5 of the 6 wavevectors that were calculated. The lowest calculated mode is 52i cm⁻¹ at q = (1/2, 1/2, 1/2). It has 89% of its kinetic energy on Na and 10% on F, and moves the atoms mostly along c. Na moves furthest. So the crystal would distort at 0 K, unless zero-point motion prevents it. Heat can make such a structure stable, which harmonic phonons can't show."]}, "run_times": {"this_property": ["Our DFT code, r²SCAN+U single point, 128 runs (spin-polarised): from 21 s (30 atoms, 48 k-points) to 1.9 min (60 atoms, 24 k-points) on 16 vCPUs (AMD EPYC), summing to 2.5 h.", "Our DFT code, PBEsol+U single point (30 atoms, 30 k-points, spin-polarised): 35 s on 4 vCPUs (AMD EPYC).", "Our DFT code, PBEsol+U single point (30 atoms, 96 k-points, spin-polarised): 23 s on 16 vCPUs (AMD EPYC).", "Our DFT code, PBEsol+U relaxation (30 atoms, 30 k-points, spin-polarised, 5 steps): 21 s on 16 vCPUs (AMD EPYC).", "Our DFT code, PBEsol+U single point with band energies, 2 runs (30 atoms, 96 k-points, spin-polarised): 37 s (bands at 43 k-points) and 47 s (bands at 64 k-points) on 16 vCPUs (AMD EPYC).", "Our DFT code, PBEsol+U DFPT permittivity and Born charges with their ground state (30 atoms, 36 k-points, further k-points of its own for the field's response, spin-polarised): 93 s on 16 vCPUs (AMD EPYC).", "phonopy, phonon spectrum and thermal properties from given force constants (15 atoms): 11 s on 4 vCPUs (Intel Xeon).", "phonopy, phonon density of states from given force constants (15 atoms): 5 s on 4 vCPUs (Intel Xeon).", "Together these used 41 vCPU-hours."]}}